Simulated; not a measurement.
{"formula": "VBO3", "space_group": "R-3c", "property": "the gap and the moments in a hybrid functional", "method": {"name": "a hybrid functional, starting from the crystal as relaxed in r²SCAN+U (U = 1 eV on V)", "program": "dft", "settings": {"hybrid": "r2SCANh"}, "run_in": "r²SCANh", "as_run": ["The DFT code calculated the crystal as relaxed in r²SCAN+U, with no atom moved and in its magnetic order, in r²SCANh, which has 10% exact exchange at every range, with the rest of exchange and correlation from r²SCAN."], "in_general": "Bands and any moments are made self-consistent in the hybrid from the ground state's magnetic order, with atoms held and without spin–orbit coupling. The less a crystal screens, the more exact exchange it needs. In our tests against 125 nonmagnetic solids' measured gaps, HSE06 was mostly nearer where PBE0 gave under 5 eV, which averaged 0.5 too wide. PBE0 was nearer above. Beyond 6.5 eV both fell short. The DFT code gives the levels and the moments, and our own scripts find the band edges among them."}, "notes": ["The DFT code calculated the crystal as relaxed in r²SCAN+U, with no atom moved and in its magnetic order, in r²SCANh, which has 10% exact exchange at every range, with the rest of exchange and correlation from r²SCAN."], "values": {"band_gap_by_r²SCANh_in_eV": 1.9}, "structure": {"cell": {"a": 4.628, "c": 14.55}, "sites": [["V", "6b", 0, 0, 0], ["B", "6a", 0, 0, 0.25], ["O", "18e", 0.2976, 0, 0.25]], "relaxed_in": "r²SCAN+U (U = 1 eV on V)", "starting_structure": "a measured one from the Crystallography Open Database"}, "notes_on_the_results": {"notes": ["Band gap (r²SCANh): 1.90 eV, indirect, from a point near k = (0, 0.28, 0.75) to Γ. Both edges belong to the majority spin. The least direct gap within one spin is 1.98 eV, at Γ. r²SCAN+U's own gap is 1.13 eV, and its least direct gap within one spin is 1.21 eV. Here k is in the reciprocal axes of the conventional cell.", "Moments in r²SCANh: V 1.61 (1.61 before) μB, with a net moment of 2.00 μB per formula unit."]}, "run_times": {"this_calculation": ["r²SCANh single point with band energies (10 atoms, 108 k-points, bands at 3 k-points, spin-polarised): 16 s on 16 vCPUs (AMD EPYC)."]}}